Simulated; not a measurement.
{"formula": "Ni2AuAl2", "space_group": "P4/mbm", "property": "Bader charges", "method": {"name": "r²SCAN, with Bader's analysis of the density", "program": "our DFT code", "known_error": "In our tests on over 100 crystals, our DFT code's and VASP's mean charges of an element differed by 0.01 e in the median, and by about 0.3 e at most, in perchlorates, where our DFT code's match a calculation with all the electrons."}, "notes": ["A Bader charge is not an oxidation state: in a salt it's usually smaller, and in an alloy it also counts how the atoms share the space.", "Our own script averages the atoms' charges, and gives any maximum of the density on a bond between two like atoms of a non-metal or metalloid to those atoms.", "Electrons between the atoms, as in an electride, count as an atom's unless the density has a maximum there.", "The values leave out spin–orbit coupling."], "values": {"mean_charges_e": {"Ni": -1.55, "Au": -0.72, "Al": 1.92}, "mean_basin_volumes_Å3": {"Ni": 16.9, "Au": 19.7, "Al": 6.0}}, "structure": {"cell": {"a": 6.896, "c": 2.75}, "sites": [["Ni", "4g", 0.1319, 0.6319, 0], ["Au", "2a", 0, 0, 0], ["Al", "4h", 0.3375, 0.8375, 0.5]], "relaxed_in": "r²SCAN", "starting_structure": "a calculated one from the Alexandria database"}, "ground_state": {"method": "r²SCAN", "program": "our DFT code", "energy_above_hull_meV_per_atom": 74, "magnetic_order": "none"}, "run_times": {"this_property": ["Our DFT code, r²SCAN single point with Bader charges (10 atoms, 648 k-points): 37 s on 4 vCPUs (AMD EPYC)."]}}